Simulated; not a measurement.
{"formula": "Ba2MgSn6", "space_group": "P-3m1", "property": "Mössbauer parameters", "of": {"nucleus": "119Sn"}, "method": {"name": "r²SCAN", "program": "dft", "known_error": "In our tests its isomer shifts missed 27 measured ones by 0.12 mm/s on average, and its splittings were typically a quarter off, and too large for tin(II)."}, "notes": ["The parameters are for atoms at rest. Velocities are for the γ ray of 23.87 keV. The splitting has the sign of eQVzz, for the excited level's tabulated quadrupole moment Q of −132 mb (Stone, IAEA, INDC(NDS)-0833, 2021).", "The isomer shift is against CaSnO₃ or SnO₂, from the density at the nucleus by a straight line that is fitted to the measured shifts of 27 sites. How well it ranks similar crystals hasn't been tested.", "Spin–orbit coupling is left out, which can move the gradients at and beside Sn. In our tests it moved some heavy elements' by next to nothing, and Bi's in Bi₂Se₃ by over half.", "Where the asymmetry is near 1, the signs and Vzz's axis say little.", "The remaining notes are on the crystal's structure and ground state.", "r²SCAN puts grey tin, the reference for Sn, about 0.1 eV per atom too far below white tin, the metal (against the real difference in Mehl et al., arXiv:2010.07168). So a metal's formation energy can be about 0.1 eV too high for each Sn atom, as our fit to measured intermetallics also finds, with a wide scatter. That changes its energy above the hull only where elemental Sn is a competing phase."], "values": {"sites": {"Sn": {"isomer_shift_mm_per_s": 2.35, "quadrupole_splitting_mm_per_s": 1.1, "Vzz_1e21_V_per_m2": -11.6, "asymmetry": 0.96, "Vzz_axis": "at 54° to its shortest bond (to Sn)"}}}, "structure": {"cell": {"a": 7.053, "c": 6.363}, "sites": [["Ba", "2d", "1/3", "2/3", 0.1586], ["Mg", "1a", 0, 0, 0], ["Sn", "6i", 0.1805, 0.8195, 0.6613]], "relaxed_in": "r²SCAN", "starting_structure": "a calculated one from the Alexandria database"}, "ground_state": {"method": "r²SCAN", "program": "dft", "energy_above_hull_meV_per_atom": 35, "magnetic_order": "none"}, "notes_on_the_results": {"notes": ["By Löwdin's projections, Sn's valence shell holds 1.51 s and 2.72 p electrons, of which the p orbital along the axis of Vzz holds 1.05 electrons, and the two across it 0.83 each on average. These counts move charge from anions to cations, so they compare only between sites with like neighbours, and to about 0.03 electron. In our tests such counts followed large changes of a gradient, but not always those of about 10%. In a few test crystals an s electron was worth about +3.6 mm/s of shift, and a p electron −0.4."]}, "run_times": {"this_property": ["r²SCAN single point with electric field gradients, 2 runs (9 atoms): 9 s (810 k-points) and 17 s (1,440 k-points) on 16 vCPUs (AMD EPYC).", "r²SCAN single point (9 atoms, 384 k-points): 26 s on 4 vCPUs (AMD EPYC).", "Together these used 8.7 vCPU-minutes."]}}